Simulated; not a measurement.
{"formula": "BaSrNiRh", "space_group": "R3m", "property": "a calculation that gave no result", "of": {"calculation": "the spins' linear response", "settings": {"transition": "Curie", "functional": "r2SCAN"}}, "method": {"name": "the spins' linear response, for the crystal as relaxed in r²SCAN+rVV10", "program": "dft"}, "caution": "The crystal's structure or ground state is in some doubt; see the notes after the results.", "structure": {"cell": {"a": 4.221, "c": 24.45}, "sites": [["Ba", "3a", 0, 0, 0], ["Sr", "3a", 0, 0, 0.1627], ["Ni", "3a", 0, 0, 0.7513], ["Rh", "3a", 0, 0, 0.4169]], "relaxed_in": "r²SCAN+rVV10", "starting_structure": "a calculated one from the Alexandria database"}, "ground_state": {"method": "r²SCAN+rVV10", "program": "dft", "energy_above_hull_meV_per_atom": 7, "magnetic_order": "ferromagnetic", "kind_of_order_is_decided_in_this_method": false}, "notes_on_the_results": {"notes": ["The calculation in r²SCAN gave no ordering temperature. The response couldn't be completed, as happens where a moment dies on the finer mesh or the state is unstable, so there are no values.", "The remaining notes are on the crystal's structure and ground state.", "The magnetic order is undecided, since a rougher run with opposed spins, which are slight within the atomic spheres, ended near or below parallel spins and wasn't followed up. DFT often gives a metal weak moments that the real one lacks, so this one's may not be real."]}, "run_times": {"this_calculation": ["r²SCAN single point (4 atoms, 196 k-points, spin-polarised, light settings): 13 s on 4 vCPUs (AMD EPYC).", "r²SCAN single point with exchange couplings, stopped by an error (4 atoms, 800 k-points, spin-polarised): 2.8 min on 16 vCPUs (AMD EPYC).", "Together these used 46 vCPU-minutes."]}}